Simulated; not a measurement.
{"material": "amorphous Ti₀.₉Er₀.₁O₁.₉₅ on Si", "family": "amorphous insulators on silicon, germanium and other cubic channels", "design": {"channel": "Si", "host": "Ti", "guest": "Er", "share": 0.1, "nitrogen": 0}, "what": "one periodic stack of amorphous Ti₀.₉Er₀.₁O₁.₉₅ and Si(001), with two interfaces", "formula": "Er4Ti35O92Si88", "method": "A stack is periodic, with two abrupt interfaces on Si(001), and has no native oxide, interlayer, hydrogen or fixed charge. The insulator has just enough extra anions to take the electrons of the faces' cut bonds. The insulator was melted and quenched between the faces by the learned potential PET-MAD, with every mass set to 25 u, under restraints that keep the channel whole, its back bonds free of anions, the anions apart and the film unpolarised. Then r²SCAN relaxed it for up to about eight steps at one k-point, with the channel's inner planes held, and lined up the two sides by the potentials at their atoms. The insulator's edges are medians over 6 cells of the glass alone, which PET-MAD quenched and r²SCAN relaxed. They are from PBE0 with 1/ε∞ of exact exchange, in one snapshot of PET-MAD's zero-point and 300 K vibrations. The channel's edges are HSE06's at r²SCAN's lattice, with the valence edge raised as spin–orbit coupling raises r²SCAN's. The code is our DFT code, but for the channel's lattice and spin–orbit shift and the glass's ε∞, which are VASP's.", "check_against_measurements": {"summary": "This method failed its check, against internal photoemission from one group on 12 channels and photoemission from seven groups on silicon. Between channels, a change in the insulator's conduction edge over the channel's valence edge was 0.68 eV off (root mean square), where 0.5 was allowed and predicting no change gives 0.70. A change of insulator was 0.69 eV off for electrons, against 0.64, and 0.87 for holes, against 0.92. Without silica, both were about twice as far off as predicting no change. Against internal photoemission, the conduction edges of insulators other than silica lay 0.5 eV too low on silicon, on average, and 0.5 eV too high on germanium. Barriers for holes were 0.7 eV too high on average, and Al₂O₃'s and HfO₂'s on silicon 0.9 to 2.3 eV too high. Nine of the alloy channels weren't compared, SiGe among them. The channel's gap, which the barrier for electrons subtracts, is unchecked, as are the density, the permittivity and the bonds.", "properties": {}}, "known_limit": "Where our DFT code holds a lanthanide's 4f shell in the core, it uses pslibrary's PAW files with an added f projector. That projector was set by agreement with VASP, so a repeat in VASP isn't wholly independent.", "caveats": ["The potential feels no long-range field, and it sets where the ions near the interface end up, and so the interface's dipole. Melting eight pairs again in r²SCAN moved their mean barriers by up to 0.7 eV, and the standard errors leave that out.", "A stack has a gap if r²SCAN gives it over 0.3 eV at its one k-point. The others are averaged in, and the mean is unsound if they are the majority.", "The learned potential treated Er as Y. DFT has Er with its 4f shell in the core, so the edges leave out any 4f levels.", "By our own rule, a cell is partly crystallised if its cations' strongest Bragg peak is over half a perfect crystal's. Glassy ones have 0.15 to 0.4 of it, and some lie between.", "The hybrid's gaps of these glasses can miss those of real films by about 2 eV either way. Silica's is 9.9 eV against a measured 8.9 (Afanas'ev and Stesmans, 2000)."], "against_photoemission": "This very pair wasn't compared. In the check's TiO₂ on Si, the barrier for holes is 1.13 eV above one group's measured value. This design may miss by another amount.", "this_stack": {"electron_barrier_ev": 0.105, "hole_barrier_ev": 3.646, "r2scan_gap_at_one_k_point_ev": 0.198}, "mean_of_all_stacks": {"electron_barrier_ev": 0.252, "hole_barrier_ev": 3.5, "percent_with_a_gap": 50.0}, "partly_crystallised": false, "strongest_bragg_peak_of_the_cations": 0.197, "mean_atom_of_the_channel_faces": {"bonds_to_insulator_anions": 2.0, "bonds_to_insulator_cations": 0.0, "bonds_along_the_face": 0.0, "share_with_under_four_bonds": 0.0}, "largest_force_left_ev_angstrom": 0.248, "quench_ps": 14.1, "structure_from_learned_potential": {"lattice_angstrom": [[10.88, 0.0, 0.0], [0.0, 10.88, 0.0], [0.0, 0.0, 30.609]], "sites_fractional": [["Si", 0.0222, 0.0154, 0.4432], ["Si", 0.213, 0.2366, 0.4478], ["Si", 0.0065, 0.5164, 0.4408], ["Si", 0.2268, 0.716, 0.45], ["Si", 0.5176, 0.0154, 0.4479], ["Si", 0.7323, 0.2176, 0.4415], ["Si", 0.5312, 0.5109, 0.4483], ["Si", 0.7343, 0.7226, 0.4436], ["Si", 0.1175, 0.3727, 0.3989], ["Si", 0.3707, 0.1285, 0.406], ["Si", 0.1337, 0.87, 0.4028], ["Si", 0.3779, 0.6163, 0.4054], ["Si", 0.6296, 0.3721, 0.4004], ["Si", 0.8769, 0.1156, 0.3983], ["Si", 0.6217, 0.8712, 0.4027], ["Si", 0.8727, 0.6258, 0.396], ["Si", 0.9959, 0.2476, 0.3547], ["Si", 0.2534, 0.0008, 0.3578], ["Si", 0.0027, 0.7542, 0.3558], ["Si", 0.2511, 0.498, 0.3572], ["Si", 0.4963, 0.2493, 0.3577], ["Si", 0.7464, 0.9932, 0.3558], ["Si", 0.4955, 0.7466, 0.3579], ["Si", 0.7494, 0.4968, 0.3544], ["Si", 0.125, 0.125, 0.311], ["Si", 0.375, 0.375, 0.311], ["Si", 0.125, 0.625, 0.311], ["Si", 0.375, 0.875, 0.311], ["Si", 0.625, 0.125, 0.311], ["Si", 0.875, 0.375, 0.311], ["Si", 0.625, 0.625, 0.311], ["Si", 0.875, 0.875, 0.311], ["Si", 0.0, 0.0, 0.2666], ["Si", 0.25, 0.25, 0.2666], ["Si", 0.0, 0.5, 0.2666], ["Si", 0.25, 0.75, 0.2666], ["Si", 0.5, 0.0, 0.2666], ["Si", 0.75, 0.25, 0.2666], ["Si", 0.5, 0.5, 0.2666], ["Si", 0.75, 0.75, 0.2666], ["Si", 0.125, 0.375, 0.2221], ["Si", 0.375, 0.125, 0.2221], ["Si", 0.125, 0.875, 0.2221], ["Si", 0.375, 0.625, 0.2221], ["Si", 0.625, 0.375, 0.2221], ["Si", 0.875, 0.125, 0.2221], ["Si", 0.625, 0.875, 0.2221], ["Si", 0.875, 0.625, 0.2221], ["Si", 0.0, 0.25, 0.1777], ["Si", 0.25, 0.0, 0.1777], ["Si", 0.0, 0.75, 0.1777], ["Si", 0.25, 0.5, 0.1777], ["Si", 0.5, 0.25, 0.1777], ["Si", 0.75, 0.0, 0.1777], ["Si", 0.5, 0.75, 0.1777], ["Si", 0.75, 0.5, 0.1777], ["Si", 0.125, 0.125, 0.1333], ["Si", 0.375, 0.375, 0.1333], ["Si", 0.125, 0.625, 0.1333], ["Si", 0.375, 0.875, 0.1333], ["Si", 0.625, 0.125, 0.1333], ["Si", 0.875, 0.375, 0.1333], ["Si", 0.625, 0.625, 0.1333], ["Si", 0.875, 0.875, 0.1333], ["Si", 0.9974, 0.0037, 0.0878], ["Si", 0.2483, 0.2528, 0.0876], ["Si", 0.001, 0.4999, 0.0904], ["Si", 0.2501, 0.7499, 0.0876], ["Si", 0.499, 0.0058, 0.0895], ["Si", 0.7438, 0.2576, 0.0886], ["Si", 0.4987, 0.5032, 0.0865], ["Si", 0.7483, 0.7537, 0.0882], ["Si", 0.1247, 0.3816, 0.0438], ["Si", 0.3776, 0.1321, 0.0437], ["Si", 0.1269, 0.8817, 0.0437], ["Si", 0.378, 0.6287, 0.0402], ["Si", 0.6255, 0.385, 0.0401], ["Si", 0.8703, 0.1343, 0.0456], ["Si", 0.6322, 0.8917, 0.0451], ["Si", 0.8785, 0.626, 0.0472], ["Si", 0.9774, 0.2752, 0.0019], ["Si", 0.2768, 0.984, 0.0007], ["Si", 0.0178, 0.7341, 0.0034], ["Si", 0.225, 0.5252, 0.997], ["Si", 0.5157, 0.2405, 0.997], ["Si", 0.7313, 0.0388, 0.9966], ["Si", 0.4894, 0.7873, 0.0031], ["Si", 0.7798, 0.4909, 0.9981], ["O", 0.3815, 0.9362, 0.742], ["O", 0.4601, 0.1912, 0.5436], ["Er", 0.8252, 0.0657, 0.8846], ["Ti", 0.1442, 0.628, 0.7495], ["O", 0.2988, 0.9927, 0.5723], ["O", 0.104, 0.0716, 0.6317], ["Ti", 0.2269, 0.8862, 0.7417], ["O", 0.2423, 0.3313, 0.5934], ["O", 0.5752, 0.7538, 0.9609], ["O", 0.6175, 0.1345, 0.9865], ["O", 0.9964, 0.5407, 0.9162], ["O", 0.3253, 0.3242, 0.6727], ["Er", 0.569, 0.351, 0.5493], ["Ti", 0.9639, 0.3243, 0.8424], ["O", 0.2122, 0.0635, 0.8702], ["O", 0.9444, 0.7334, 0.861], ["O", 0.7685, 0.4201, 0.5546], ["O", 0.965, 0.9554, 0.487], ["Ti", 0.8384, 0.2739, 0.5447], ["O", 0.4803, 0.5377, 0.939], ["Ti", 0.1031, 0.0995, 0.9186], ["Ti", 0.4434, 0.402, 0.905], ["O", 0.5016, 0.7298, 0.8761], ["O", 0.6613, 0.6046, 0.8022], ["Ti", 0.3535, 0.693, 0.8494], ["O", 0.4194, 0.4013, 0.7886], ["Ti", 0.8119, 0.7238, 0.6318], ["O", 0.6312, 0.6211, 0.4581], ["O", 0.5852, 0.4336, 0.8748], ["O", 0.5493, 0.0432, 0.691], ["Ti", 0.5677, 0.5083, 0.6649], ["O", 0.9997, 0.2002, 0.8776], ["Ti", 0.5366, 0.3673, 0.7498], ["Ti", 0.5503, 0.6847, 0.7661], ["O", 0.0058, 0.2854, 0.554], ["O", 0.865, 0.4976, 0.828], ["O", 0.029, 0.7495, 0.5412], ["O", 0.4241, 0.6008, 0.654], ["O", 0.8064, 0.758, 0.4888], ["Ti", 0.2481, 0.9731, 0.6273], ["O", 0.6468, 0.9677, 0.8713], ["O", 0.2227, 0.0412, 0.9567], ["Ti", 0.8417, 0.9497, 0.7728], ["O", 0.0199, 0.5732, 0.7151], ["O", 0.1155, 0.4125, 0.8558], ["O", 0.0112, 0.9724, 0.9052], ["O", 0.5026, 0.4238, 0.6114], ["Ti", 0.2952, 0.7113, 0.6549], ["Ti", 0.5994, 0.6376, 0.9206], ["O", 0.5682, 0.7815, 0.713], ["O", 0.3296, 0.8562, 0.8439], ["O", 0.6962, 0.5973, 0.6515], ["O", 0.1946, 0.501, 0.7806], ["O", 0.8298, 0.9698, 0.5619], ["O", 0.1688, 0.0048, 0.7844], ["O", 0.111, 0.5267, 0.55], ["O", 0.7916, 0.2867, 0.8569], ["O", 0.2426, 0.4709, 0.9468], ["Ti", 0.1846, 0.2339, 0.6562], ["O", 0.164, 0.9196, 0.6885], ["O", 0.6685, 0.3445, 0.7822], ["O", 0.4606, 0.1943, 0.7433], ["O", 0.1282, 0.639, 0.989], ["Ti", 0.1918, 0.6869, 0.5536], ["O", 0.3607, 0.2753, 0.8643], ["O", 0.6234, 0.1209, 0.4541], ["O", 0.6985, 0.8594, 0.6398], ["O", 0.9794, 0.2551, 0.789], ["Ti", 0.3357, 0.4683, 0.6155], ["Ti", 0.8985, 0.8512, 0.5271], ["O", 0.94, 0.7647, 0.9588], ["O", 0.3311, 0.5072, 0.866], ["O", 0.9399, 0.4734, 0.4846], ["Ti", 0.0836, 0.143, 0.7635], ["O", 0.9314, 0.5791, 0.6234], ["O", 0.7376, 0.671, 0.8805], ["O", 0.2584, 0.7117, 0.7144], ["O", 0.2274, 0.3096, 0.4944], ["O", 0.5677, 0.3306, 0.6863], ["O", 0.0557, 0.3449, 0.6537], ["O", 0.695, 0.0299, 0.7641], ["O", 0.7876, 0.2507, 0.4893], ["O", 0.1273, 0.7696, 0.7806], ["O", 0.39, 0.8554, 0.6487], ["O", 0.5648, 0.0047, 0.5964], ["O", 0.1156, 0.6159, 0.4526], ["Ti", 0.5521, 0.8857, 0.6682], ["O", 0.4036, 0.6627, 0.792], ["Ti", 0.5267, 0.0199, 0.759], ["O", 0.8479, 0.0606, 0.649], ["O", 0.5003, 0.444, 0.4933], ["Ti", 0.8898, 0.6649, 0.9149], ["Ti", 0.149, 0.3612, 0.5442], ["O", 0.4612, 0.0559, 0.8172], ["Ti", 0.0398, 0.5091, 0.66], ["O", 0.9138, 0.9898, 0.8224], ["Er", 0.1076, 0.8768, 0.8473], ["Ti", 0.5191, 0.9007, 0.8476], ["Ti", 0.1569, 0.531, 0.8973], ["Ti", 0.9826, 0.9822, 0.6703], ["O", 0.3252, 0.5773, 0.5727], ["O", 0.258, 0.7419, 0.5019], ["O", 0.9359, 0.8286, 0.6565], ["O", 0.1897, 0.688, 0.877], ["Ti", 0.4526, 0.1991, 0.6841], ["O", 0.2049, 0.7799, 0.607], ["O", 0.7937, 0.0116, 0.951], ["O", 0.4655, 0.2921, 0.9503], ["O", 0.1179, 0.1233, 0.4582], ["O", 0.5654, 0.8507, 0.7938], ["O", 0.7509, 0.5673, 0.9523], ["O", 0.8312, 0.7812, 0.7797], ["Er", 0.908, 0.5688, 0.5468], ["Ti", 0.2757, 0.3971, 0.8181], ["O", 0.3315, 0.1066, 0.651], ["O", 0.4789, 0.9667, 0.496], ["Ti", 0.3149, 0.139, 0.834], ["O", 0.0371, 0.2058, 0.961], ["O", 0.3807, 0.8811, 0.9868], ["Ti", 0.4534, 0.0343, 0.5517], ["O", 0.1413, 0.1849, 0.7118], ["O", 0.1981, 0.5562, 0.6468], ["O", 0.5498, 0.5321, 0.727], ["O", 0.2211, 0.2363, 0.797], ["O", 0.8074, 0.7309, 0.5747], ["Ti", 0.7087, 0.4164, 0.8336], ["O", 0.727, 0.1918, 0.5787], ["Ti", 0.8175, 0.6678, 0.8242], ["O", 0.8759, 0.3791, 0.9859], ["O", 0.959, 0.0166, 0.7326], ["Ti", 0.7373, 0.0314, 0.6041]]}, "structure_after_r2scan": {"lattice_angstrom": [[10.88, 0.0, 0.0], [0.0, 10.88, 0.0], [0.0, 0.0, 30.609]], "sites_fractional": [["Si", 0.0201, 0.0188, 0.441], ["Si", 0.2138, 0.2334, 0.443], ["Si", 0.0195, 0.5098, 0.4407], ["Si", 0.2284, 0.7207, 0.4486], ["Si", 0.5221, 0.0193, 0.4478], ["Si", 0.7343, 0.2198, 0.44], ["Si", 0.5308, 0.5132, 0.4481], ["Si", 0.7379, 0.7194, 0.4437], ["Si", 0.1218, 0.3713, 0.3955], ["Si", 0.3742, 0.1264, 0.4051], ["Si", 0.1314, 0.8707, 0.4026], ["Si", 0.3798, 0.6197, 0.4055], ["Si", 0.6283, 0.3732, 0.4007], ["Si", 0.8767, 0.1186, 0.3967], ["Si", 0.6264, 0.872, 0.404], ["Si", 0.8756, 0.6184, 0.3983], ["Si", 0.9959, 0.2482, 0.3531], ["Si", 0.2529, 0.0002, 0.3574], ["Si", 0.0014, 0.751, 0.3563], ["Si", 0.2544, 0.5015, 0.3562], ["Si", 0.4974, 0.2496, 0.357], ["Si", 0.7468, 0.9937, 0.3553], ["Si", 0.4986, 0.7487, 0.358], ["Si", 0.7495, 0.4962, 0.3545], ["Si", 0.125, 0.125, 0.311], ["Si", 0.375, 0.375, 0.311], ["Si", 0.125, 0.625, 0.311], ["Si", 0.375, 0.875, 0.311], ["Si", 0.625, 0.125, 0.311], ["Si", 0.875, 0.375, 0.311], ["Si", 0.625, 0.625, 0.311], ["Si", 0.875, 0.875, 0.311], ["Si", 0.0, 0.0, 0.2666], ["Si", 0.25, 0.25, 0.2666], ["Si", 0.0, 0.5, 0.2666], ["Si", 0.25, 0.75, 0.2666], ["Si", 0.5, 0.0, 0.2666], ["Si", 0.75, 0.25, 0.2666], ["Si", 0.5, 0.5, 0.2666], ["Si", 0.75, 0.75, 0.2666], ["Si", 0.125, 0.375, 0.2221], ["Si", 0.375, 0.125, 0.2221], ["Si", 0.125, 0.875, 0.2221], ["Si", 0.375, 0.625, 0.2221], ["Si", 0.625, 0.375, 0.2221], ["Si", 0.875, 0.125, 0.2221], ["Si", 0.625, 0.875, 0.2221], ["Si", 0.875, 0.625, 0.2221], ["Si", 0.0, 0.25, 0.1777], ["Si", 0.25, 0.0, 0.1777], ["Si", 0.0, 0.75, 0.1777], ["Si", 0.25, 0.5, 0.1777], ["Si", 0.5, 0.25, 0.1777], ["Si", 0.75, 0.0, 0.1777], ["Si", 0.5, 0.75, 0.1777], ["Si", 0.75, 0.5, 0.1777], ["Si", 0.125, 0.125, 0.1333], ["Si", 0.375, 0.375, 0.1333], ["Si", 0.125, 0.625, 0.1333], ["Si", 0.375, 0.875, 0.1333], ["Si", 0.625, 0.125, 0.1333], ["Si", 0.875, 0.375, 0.1333], ["Si", 0.625, 0.625, 0.1333], ["Si", 0.875, 0.875, 0.1333], ["Si", 0.9965, 0.0031, 0.0879], ["Si", 0.2477, 0.2524, 0.0876], ["Si", 0.0015, 0.4984, 0.0899], ["Si", 0.2489, 0.7486, 0.0876], ["Si", 0.4993, 0.0049, 0.0894], ["Si", 0.7446, 0.2557, 0.0884], ["Si", 0.4987, 0.5021, 0.0867], ["Si", 0.7487, 0.7526, 0.0882], ["Si", 0.1224, 0.3769, 0.0423], ["Si", 0.3742, 0.129, 0.0436], ["Si", 0.1225, 0.8781, 0.0437], ["Si", 0.375, 0.6244, 0.0402], ["Si", 0.6236, 0.3822, 0.0401], ["Si", 0.8681, 0.1302, 0.0448], ["Si", 0.6314, 0.889, 0.0448], ["Si", 0.8758, 0.6222, 0.0464], ["Si", 0.9739, 0.2699, 0.0011], ["Si", 0.2729, 0.9792, 0.0016], ["Si", 0.0162, 0.7284, 0.0031], ["Si", 0.2223, 0.5217, 0.9966], ["Si", 0.5134, 0.236, 0.998], ["Si", 0.7278, 0.0357, 0.9963], ["Si", 0.4842, 0.7847, 0.0052], ["Si", 0.7785, 0.4849, 0.9979], ["O", 0.3706, 0.9243, 0.741], ["O", 0.4618, 0.2033, 0.5425], ["Er", 0.821, 0.0557, 0.8846], ["Ti", 0.1332, 0.6202, 0.7437], ["O", 0.2996, 0.0018, 0.5739], ["O", 0.0915, 0.0699, 0.6309], ["Ti", 0.2139, 0.8727, 0.7395], ["O", 0.2527, 0.3759, 0.5743], ["O", 0.5684, 0.7515, 0.9619], ["O", 0.6155, 0.1327, 0.9853], ["O", 0.9918, 0.5325, 0.9165], ["O", 0.3079, 0.3207, 0.6602], ["Er", 0.5728, 0.3625, 0.5485], ["Ti", 0.9541, 0.3116, 0.8434], ["O", 0.2023, 0.0498, 0.8692], ["O", 0.9386, 0.7206, 0.8595], ["O", 0.7725, 0.4403, 0.5481], ["O", 0.9521, 0.9644, 0.4843], ["Ti", 0.846, 0.2944, 0.541], ["O", 0.4789, 0.5316, 0.9344], ["Ti", 0.0966, 0.0856, 0.9193], ["Ti", 0.4317, 0.3897, 0.9048], ["O", 0.4913, 0.7275, 0.8764], ["O", 0.6496, 0.5911, 0.8049], ["Ti", 0.345, 0.6842, 0.8484], ["O", 0.4083, 0.3887, 0.7869], ["Ti", 0.7996, 0.7227, 0.6296], ["O", 0.632, 0.6222, 0.4588], ["O", 0.5711, 0.3995, 0.8721], ["O", 0.5421, 0.0357, 0.6914], ["Ti", 0.5605, 0.5047, 0.6646], ["O", 0.9944, 0.1875, 0.8773], ["Ti", 0.5272, 0.3571, 0.7487], ["Ti", 0.5451, 0.6711, 0.7669], ["O", 0.0113, 0.2982, 0.554], ["O", 0.8504, 0.4812, 0.8307], ["O", 0.0246, 0.7757, 0.5423], ["O", 0.4179, 0.5882, 0.6606], ["O", 0.8159, 0.7465, 0.4893], ["Ti", 0.2374, 0.967, 0.6262], ["O", 0.6416, 0.9608, 0.8695], ["O", 0.2169, 0.0302, 0.9564], ["Ti", 0.8286, 0.9369, 0.7734], ["O", 0.0056, 0.5626, 0.711], ["O", 0.1046, 0.4052, 0.8541], ["O", 0.0038, 0.9594, 0.9036], ["O", 0.4975, 0.4286, 0.6092], ["Ti", 0.2906, 0.701, 0.6442], ["Ti", 0.5954, 0.6389, 0.9217], ["O", 0.5639, 0.7782, 0.7155], ["O", 0.3147, 0.8441, 0.841], ["O", 0.6891, 0.5942, 0.6491], ["O", 0.1868, 0.4931, 0.7764], ["O", 0.8203, 0.9826, 0.5604], ["O", 0.1526, 0.9915, 0.7841], ["O", 0.1136, 0.5585, 0.5478], ["O", 0.7835, 0.2642, 0.8567], ["O", 0.2409, 0.4672, 0.9457], ["Ti", 0.1614, 0.2182, 0.658], ["O", 0.1445, 0.9271, 0.6909], ["O", 0.6601, 0.3265, 0.7805], ["O", 0.443, 0.1858, 0.7416], ["O", 0.1275, 0.6365, 0.9871], ["Ti", 0.1893, 0.7085, 0.5534], ["O", 0.3449, 0.265, 0.865], ["O", 0.6283, 0.1236, 0.4563], ["O", 0.6813, 0.8507, 0.6383], ["O", 0.9655, 0.2414, 0.79], ["Ti", 0.3264, 0.4503, 0.6182], ["Ti", 0.8911, 0.8637, 0.5258], ["O", 0.9383, 0.7587, 0.9579], ["O", 0.3209, 0.4973, 0.8633], ["O", 0.9825, 0.4575, 0.4894], ["Ti", 0.0666, 0.1284, 0.7646], ["O", 0.927, 0.582, 0.6175], ["O", 0.7308, 0.6715, 0.881], ["O", 0.2384, 0.7095, 0.7085], ["O", 0.2246, 0.3202, 0.487], ["O", 0.5483, 0.3243, 0.6851], ["O", 0.0459, 0.3369, 0.6484], ["O", 0.6835, 0.0167, 0.765], ["O", 0.7983, 0.2584, 0.4864], ["O", 0.113, 0.7569, 0.7776], ["O", 0.3834, 0.8489, 0.6468], ["O", 0.5651, 0.0254, 0.5956], ["O", 0.1204, 0.617, 0.4525], ["Ti", 0.5436, 0.8751, 0.6694], ["O", 0.3966, 0.6507, 0.7911], ["Ti", 0.514, 0.0013, 0.76], ["O", 0.8366, 0.0633, 0.6492], ["O", 0.4989, 0.4509, 0.4943], ["Ti", 0.8852, 0.6578, 0.9153], ["Ti", 0.1335, 0.3887, 0.5303], ["O", 0.4487, 0.046, 0.8168], ["Ti", 0.0278, 0.5028, 0.6556], ["O", 0.9043, 0.977, 0.8224], ["Er", 0.0975, 0.8652, 0.8456], ["Ti", 0.51, 0.8938, 0.8489], ["Ti", 0.1505, 0.5224, 0.8964], ["Ti", 0.9683, 0.9783, 0.671], ["O", 0.3165, 0.6307, 0.5876], ["O", 0.2587, 0.7513, 0.5006], ["O", 0.919, 0.8273, 0.6577], ["O", 0.181, 0.679, 0.8756], ["Ti", 0.4458, 0.1828, 0.6836], ["O", 0.1792, 0.8013, 0.6106], ["O", 0.787, 0.0057, 0.9499], ["O", 0.4573, 0.2879, 0.9515], ["O", 0.1176, 0.124, 0.4575], ["O", 0.5519, 0.8417, 0.795], ["O", 0.746, 0.5618, 0.9517], ["O", 0.8149, 0.7682, 0.7804], ["Er", 0.9104, 0.5903, 0.5434], ["Ti", 0.2607, 0.3912, 0.8152], ["O", 0.3143, 0.0972, 0.6572], ["O", 0.4797, 0.9743, 0.4965], ["Ti", 0.3024, 0.1316, 0.834], ["O", 0.0303, 0.1961, 0.96], ["O", 0.3774, 0.8777, 0.9871], ["Ti", 0.4522, 0.0474, 0.5507], ["O", 0.1212, 0.1855, 0.7135], ["O", 0.1864, 0.5449, 0.6471], ["O", 0.5537, 0.5226, 0.7286], ["O", 0.2083, 0.2263, 0.7966], ["O", 0.8002, 0.7396, 0.5728], ["Ti", 0.6978, 0.3925, 0.8332], ["O", 0.7323, 0.2149, 0.5764], ["Ti", 0.8073, 0.6545, 0.8253], ["O", 0.873, 0.3737, 0.9838], ["O", 0.9416, 0.01, 0.7331], ["Ti", 0.733, 0.0554, 0.6014]]}, "definitions": "The barrier for holes is the channel's valence edge less the insulator's, and that for electrons is the insulator's conduction edge less the channel's. By our own rule, the glass's valence edge passes over one filled level for every 20 anions, which in oxides usually puts it 0.2 to 0.7 eV under the highest, and with nitrogen can put it further. Its conduction edge passes over up to as many empty levels that are spread over fewer than ten atoms.", "run_times": ["r²SCAN and HSE06 on the channel's crystal in our DFT code (8 atoms): 26 s on 16 vCPUs (Intel Xeon).", "melt, quench and vibrations of the glass with PET-MAD, 6 runs (106 atoms): 1,819 to 2,659 s each on 4 vCPUs (AMD EPYC).", "r²SCAN relaxation of the glass in our DFT code, 6 runs (106 atoms): 191 to 647 s each on 16 vCPUs (AMD EPYC, Intel Xeon).", "levels of the glass in our DFT code, once with HSE06 and twice with dielectric-dependent PBE0, 6 runs (106 atoms): 309 to 798 s each on 16 vCPUs (AMD EPYC, Intel Xeon).", "melt and quench of the insulator on the channel with PET-MAD, 10 runs (219 atoms): 946 to 1,199 s each on 16 vCPUs (AMD EPYC).", "r²SCAN relaxation of the stack in our DFT code, 10 runs (219 atoms): 177 to 319 s each on 16 vCPUs (AMD EPYC, Intel Xeon)."]}